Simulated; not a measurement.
{"formula": "MgTi2W", "space_group": "P4/mmm", "property": "electric field gradients and quadrupole couplings", "method": {"name": "r²SCAN", "program": "dft", "known_error": "In our tests on 74 crystals, 83 quadrupole couplings of various elements lay typically 10% from the measured ones, and within 25% four times in five, though small ones can be far off."}, "notes": ["The gradients are for atoms at rest. Vzz is the tensor's principal value of largest size. A coupling is the size of eQVzz/h, for the isotope's tabulated quadrupole moment Q (Stone, IAEA, INDC(NDS)-0833, 2021).", "Spin–orbit coupling is left out, which can move the gradients at and beside W. In our tests it moved some heavy elements' by next to nothing, and Bi's in Bi₂Se₃ by over half.", "We haven't compared a gradient at W with measurement, so the known error doesn't cover it."], "caution": "Some of these results are doubtful; see the notes after them.", "structure": {"cell": {"a": 3.245, "c": 6.746}, "sites": [["Mg", "1a", 0, 0, 0], ["Ti", "2h", 0.5, 0.5, 0.2881], ["W", "1b", 0, 0, 0.5]], "relaxed_in": "r²SCAN", "starting_structure": "a calculated one from the Alexandria database"}, "values": {"sites": {"Mg": {"Vzz_1e21_V_per_m2": -0.53, "asymmetry": 0.0, "isotope": "25Mg", "quadrupole_coupling_size_MHz": 2.55, "highest_NQR_line_MHz": 0.765}, "Ti": {"Vzz_1e21_V_per_m2": 2.42, "asymmetry": 0.0, "Vzz_axis": "along c (towards a neighbouring Ti)", "isotope": "49Ti", "quadrupole_coupling_size_MHz": 14.5, "highest_NQR_line_MHz": 3.1}, "W": {"Vzz_1e21_V_per_m2": 19.1, "asymmetry": 0.0}}}, "ground_state": {"method": "r²SCAN", "program": "dft", "energy_above_hull_meV_per_atom": 84, "magnetic_order": "none"}, "notes_on_the_results": {"notes": ["At Mg and W, a coarser mesh of k-points may change the gradient by up to a quarter, or by 0.04 × 10²¹ V/m² where it is small."]}, "run_times": {"this_property": ["r²SCAN single point with electric field gradients (4 atoms, 13,824 k-points): 16 s on 16 vCPUs (AMD EPYC).", "r²SCAN single point with electric field gradients (4 atoms, 5,408 k-points): 20 s on 4 vCPUs (AMD EPYC).", "Together these used 5.6 vCPU-minutes."]}}